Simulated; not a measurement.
{"formula": "MoP4O12", "space_group": "C2/c", "property": "magnetic ground state among collinear orders", "method": {"name": "r²SCAN+U (U = 2.7 eV on Mo)", "program": "dft", "known_error": "On oxides and halides with a U in our tests, it told rightly whether a magnet has a net moment or is an antiferromagnet in 158 of 184, missed measured ordered moments by 0.3 μB on average, and gave an order to 10 of 11 that really have none. Its competing phases and elements may have used any of our builds. Put on one zero, their energies agreed within 0.13 meV per atom in nine of ten, but about one magnetic run in fifty ended in another state."}, "notes": ["The moments are spins alone, and a site's is that within a sphere whose radius is about 0.4 of its atom's shortest bond. That holds only a third to three quarters of a 4d or 5d ion's spin.", "The gap in r²SCAN+U may be too narrow, but a U on Mo or W can also open a gap in a crystal that is really a metal."], "caution": "Some of these results are doubtful; see the notes after them.", "structure": {"cell": {"a": 11.911, "b": 8.335, "c": 9.956, "beta": 117.98}, "sites": [["Mo", "4c", 0.25, 0.25, 0], ["P", "8f", -0.0128, 0.2381, 0.0252], ["P", "8f", 0.1805, 0.0024, 0.6993], ["O", "8f", 0.0369, 0.3804, 0.4099], ["O", "8f", 0.0533, 0.0947, 0.1499], ["O", "8f", 0.0658, 0.2451, 0.9391], ["O", "8f", 0.1435, 0.1503, 0.5875], ["O", "8f", 0.2229, 0.0611, 0.8586], ["O", "8f", 0.2248, 0.4025, 0.8224]], "relaxed_in": "r²SCAN+U (U = 2.7 eV on Mo)", "starting_structure": "a calculated one from the Materials Project"}, "values": {"magnetic_order": "antiferromagnetic", "kind_of_order_is_decided_in_this_method": true, "net_moment_μB_per_formula_unit": 0.0, "site_moments_μB": {"Mo": [1.14, -1.14]}, "list_of_orders": [{"order": "the ground state's order (spins opposed in all of the Mo–Mo pairs at 5.69 Å, all at 6.49 Å and none at 7.27 Å)", "energy_meV_per_magnetic_atom": -0.5}, {"order": "spins opposed in none of the Mo–Mo pairs at 5.69 Å, all at 6.49 Å and all at 7.27 Å", "energy_meV_per_magnetic_atom": -0.5}, {"order": "spins opposed in half of the Mo–Mo pairs at 5.69 Å, half at 6.49 Å and none at 7.27 Å", "energy_meV_per_magnetic_atom": -0.2}, {"order": "spins opposed in half of the Mo–Mo pairs at 5.69 Å, half at 6.49 Å and all at 7.27 Å", "energy_meV_per_magnetic_atom": -0.2}, {"order": "parallel spins", "energy_meV_per_magnetic_atom": 0}]}, "ground_state": {"method": "r²SCAN+U", "program": "dft", "energy_above_hull_meV_per_atom": 33}, "notes_on_the_results": {"notes": ["By their coarse meshes of k-points, the list's energies can be several meV off.", "The lowest orders that were compared lie within 1 meV per magnetic atom of each other, so in this method the crystal would order only below about 10 K, if at all, unless other pairs of spins couple more strongly.", "Another structure of this formula, one from the Materials Project in space group C2/c too but with its atoms arranged differently, lies 23 meV per atom below the crystal.", "Spins are opposed in all of the Mo–Mo pairs at 5.69 Å and in all at 6.49 Å. The spins form alternating (001) layers, 4.4 Å apart.", "This is the lowest state found from 12 collinear starts. The list's distances and energies, per Mo, are from rougher runs with fewer k-points, on the structure relaxed from parallel spins. With the full k-points, and relaxed only where that promised a gain, this state lies 0.5 meV per Mo below parallel spins. Relaxing this order promised next to no gain, so its structure is the one to which the parallel start relaxed. The list leaves out further states, from +0.1 up.", "The electrons with a U may settle in several states, and this is the lowest that a search found in this cell."]}}